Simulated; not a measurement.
{"formula": "Li2Mg2Rh2InGa", "space_group": "P-4m2", "property": "optical response and colour of a metal", "method": {"name": "r²SCAN", "program": "dft", "known_error": "In our tests on 21 metals, its reflectance near 633 nm missed the measured one by 4 percentage points in the median, but by 19 to 28 in copper, TiN and AuAl₂, and in an earlier test by 38 in VN."}, "notes": ["The spectrum is that of independent particles, without local fields or spin–orbit coupling. The free electrons' damping isn't calculated, but taken as 0.1 eV. The transitions between bands are smeared by 0.1 eV, and their lifetimes, which would smooth peaks and dips, are left out.", "A reflectance is a flat surface's at normal incidence, and the colour is that of its mirror reflection in daylight. They and ε are means over polarisations. The film is free-standing and has that mean ε, and the sunlight is AM1.5G. The sphere is far smaller than the wavelength, and a value for a range is a mean over photon energy.", "The lowest plasmon is taken as the first energy at which ε₁ rises through zero with an ε₂ under 2, or under 5 if that zero is sharp. The strongest peak of energy loss can lie far higher. Over 8 eV ε₁ often grazes zero, so the plasmon can be many eV wide, and another zero could have counted. Its energy hasn't been tested against measurement."], "values": {"unscreened_plasma_energy_of_free_electrons_eV": 6.66, "least_unscreened_plasma_energy_over_polarisations_eV": 6.59, "polarisation_of_plasmon_and_onset": "none, as they are those of the mean ε", "lowest_plasmon_eV": 13.47, "interband_onset_eV": null, "reflectance_percent": {"450 nm": 52, "550 nm": 60, "633 nm": 62, "650 nm": 63}, "permittivity_at_633_nm": {"ε1": -7.6, "ε2": 10}, "interband_ε2": {"0.5 eV": 48, "0.75 eV": 25, "1 eV": 21, "1.25 eV": 14, "1.5 eV": 7.8, "2 eV": 9.8, "3 eV": 6.4, "5 eV": 4.0}, "plasmonic_quality_−ε1/ε2_at_633_nm": 0.74, "colour_CIELAB": {"L*": 82, "a*": -1, "b*": 7, "C*": 7}, "sunlight_absorbed_by_an_opaque_piece_percent": 29, "daylight_through_a_10_nm_film_percent": 38, "width_of_hyperbolic_range_eV": 0.0, "absorption_of_a_small_sphere_in_water_um2_per_um3": {"400 to 700 nm": 31, "700 to 1350 nm": 4.3}, "mean_interband_ε2_from_800_to_2500_nm": 21}, "structure": {"cell": {"a": 4.416, "c": 6.297}, "sites": [["Li", "2g", 0, 0.5, 0.2645], ["Mg", "1a", 0, 0, 0], ["Mg", "1c", 0.5, 0.5, 0.5], ["Rh", "2g", 0, 0.5, 0.7339], ["In", "1b", 0.5, 0.5, 0], ["Ga", "1d", 0, 0, 0.5]], "relaxed_in": "r²SCAN", "starting_structure": "a calculated one from the Open Quantum Materials Database"}, "ground_state": {"method": "r²SCAN", "program": "dft", "energy_above_hull_meV_per_atom": 14, "magnetic_order": "none"}, "notes_on_the_results": {"notes": ["The free electrons' plasma energy is 6.66 eV (6.7 across c and 6.6 along c). The mean ε₁ first rises through zero at 3.70 eV, but with an ε₂ of 5.3 that is too damped to count as a plasmon. The lowest zero that is sharp, or has little loss, is the plasmon at 13.47 eV.", "Up to 8 eV, the mean ε₂ of the transitions between bands has local peaks of 9.8 at 2.1 eV, 7.7 at 4.2 eV and 7.6 at 7.2 eV. It is already over 1 at 0.3 eV, the lowest energy that is looked at, so no onset is given. A clear window, in which it stays under 1 just above the plasmon, is looked for only where the plasmon lies under 5 eV.", "Between 0.5 and 5 eV, a small sphere of it in water absorbs with its most prominent peak at 4.83 eV, where its cross-section for each volume is 95 μm² per μm³ and ε is −1.4 + 4.4i. The sphere's plasmon needs ε₁ near −3.5 and a small ε₂.", "From 5.19 eV to 5.32 eV, ε₁ is negative for one polarisation and positive for another, and that is the widest of several such stretches. But to count as hyperbolic it has to be larger in size than ε₂ in both, and no such range is 0.05 eV wide. Within that stretch it comes nearest at 5.24 eV, where ε is −0.14 + 4.1i across c and 0.09 + 4.2i along c."]}, "run_times": {"this_property": ["r²SCAN single point with independent-particle optics (8 atoms, 490 k-points, 245-point k-mesh for the optics, 94 bands, k·p interpolation between the k-points): 66 s on 4 vCPUs (Intel Xeon)."]}}